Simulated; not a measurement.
{"formula": "TlInThCl6", "space_group": "P-31c", "property": "effective masses", "method": {"name": "r²SCAN+rVV10 without spin–orbit coupling or phonons, as the bare bands' conductivity masses, averaged over each edge's carriers at 300 K", "program": "The DFT code and BoltzTraP2 26.3.1"}, "notes": ["A carrier's mass is the harmonic mean over directions.", "The distance to the next band is the least at one k-point, among the states within 0.1 eV of the edge.", "A density-of-states mass gives the effective density of states at 300 K, and can lie under the conductivity mass where a band isn't parabolic.", "In reality an actinide's 5f bands are much changed by spin–orbit coupling and by correlation, which are left out, so the figures for any edge that is made of them are only a rough guide.", "The remaining notes are on the crystal's structure and ground state.", "Without spin–orbit coupling, the gap in r²SCAN+rVV10 of a halide of Tl or Pb is typically about 10% too narrow.", "With spin–orbit coupling a gap in r²SCAN+rVV10 is usually too narrow, so it needn't be nearer the real one than the gap without."], "caution": "Some of these results are doubtful; see the notes after them.", "structure": {"cell": {"a": 7.817, "c": 11.712}, "sites": [["Tl", "2b", 0, 0, 0], ["In", "2c", "1/3", "2/3", 0.25], ["Th", "2d", "2/3", "1/3", 0.25], ["Cl", "12i", 0.0441, 0.382, 0.6231]], "relaxed_in": "r²SCAN+rVV10", "starting_structure": "a calculated one from the Alexandria database"}, "values": {"electron_mass_mₑ": 15, "electron_masses_by_direction_mₑ": {"in the ab plane": 23, "along c": 9.1}, "electron_density_of_states_mass_mₑ": 7.6, "effective_density_of_conduction_states_at_300_K_per_cm3": 5.2e+20, "conduction_bottom_at": "Γ", "distance_to_the_next_conduction_band_eV": 0.0, "hole_mass_mₑ": 8.1, "hole_masses_by_direction_mₑ": {"in the ab plane": 6.3, "along c": 19}, "hole_density_of_states_mass_mₑ": 5.1, "effective_density_of_valence_states_at_300_K_per_cm3": 2.9e+20, "valence_top_at": "Γ", "distance_to_the_next_valence_band_eV": 0.0}, "ground_state": {"method": "r²SCAN+rVV10", "program": "dft", "energy_above_hull_meV_per_atom": 86, "magnetic_order": "none"}, "notes_on_the_results": {"notes": ["HSE06 puts the conduction bottom at M, so the electrons' masses may differ from these."], "on_the_method": {"known_error": "We have no test on bands as narrow as its electrons' and holes', whose masses depend strongly on the functional, and whose real carriers often hop as small polarons."}}, "run_times": {"this_property": ["r²SCAN+rVV10 single point with band energies, 5 runs (18 atoms, 18 k-points): from 9 s (bands at 16 k-points) to 94 s (bands at 320 k-points) on 16 vCPUs, summing to 2.9 min.", "BoltzTraP2, band interpolation and Boltzmann transport (18 atoms, 14 bands, 84 irreducible k-points): 5 s on 4 vCPUs (AMD EPYC).", "Together these used 47 vCPU-minutes."]}}